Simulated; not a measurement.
{"formula": "Ba2In2O5", "space_group": "P4/mmm", "property": "electronic permittivity and Born charges", "method": {"name": "HSE06 perturbation theory, with the ions held, on the structure from r²SCAN", "program": "dft", "known_error": "In our tests of HSE06 on 19 crystals without moments, the electronic permittivity was typically 2% from the measured one, and at worst 35% too low."}, "notes": ["The indices and the reflectance, at normal incidence, hold well below the gap and above the vibrations, and the polarisability is by Clausius and Mossotti's relation. A single permittivity is a mean over directions, and the single index and the reflectance follow from the mean electronic permittivity. The principal indices are listed lowest first, and the birefringence is their spread.", "Tensors have x along a and y in the plane of a and b, and a Born tensor is that of the atom at its site's listed position, with a row for each direction of the field. An element's sites are numbered in the structure's order.", "The structure's stability wasn't tested in HSE06.", "The remaining notes are on the crystal's structure and ground state.", "The gap of an oxide of Zn, Cd, In or tetravalent Sn in r²SCAN is often half the real one."], "caution": "Some of these results are doubtful; see the notes after them.", "values": {"electronic_permittivity": 4.11, "refractive_index": 2.03, "principal_refractive_indices": [1.952, 2.063, 2.063], "birefringence": 0.111, "reflectance_below_the_gap": 0.115, "electronic_polarisability_Å3_per_formula_unit": 18.0, "electronic_permittivity_tensor": [[4.26, 0, 0], [0, 4.26, 0], [0, 0, 3.81]], "born_charges_e": [{"site": "Ba1", "mean": 2.7, "tensor": [[2.71, 0, 0], [0, 2.71, 0], [0, 0, 2.66]]}, {"site": "Ba2", "mean": 2.65, "tensor": [[2.28, 0, 0], [0, 2.28, 0], [0, 0, 3.37]]}, {"site": "In", "mean": 3.2, "tensor": [[3.64, 0, 0], [0, 3.64, 0], [0, 0, 2.32]]}, {"site": "O1", "mean": -2.31, "tensor": [[-2.02, 0, 0], [0, -2.02, 0], [0, 0, -2.9]]}, {"site": "O2", "mean": -2.36, "tensor": [[-3.08, 0, 0], [0, -2.05, 0], [0, 0, -1.95]]}]}, "structure": {"cell": {"a": 4.212, "c": 8.351}, "sites": [["Ba", "1a", 0, 0, 0], ["Ba", "1b", 0, 0, 0.5], ["In", "2h", 0.5, 0.5, 0.2465], ["O", "1c", 0.5, 0.5, 0], ["O", "4i", 0, 0.5, 0.2838]], "relaxed_in": "r²SCAN", "starting_structure": "a calculated one from the Open Quantum Materials Database"}, "ground_state": {"method": "r²SCAN", "program": "dft", "energy_above_hull_meV_per_atom": 44, "magnetic_order": "none"}, "notes_on_the_results": {"notes": ["Where the gap without exact exchange is narrow or closed, as it is here, HSE06's electronic permittivity can be far off.", "The remaining notes are on the crystal's structure and ground state.", "Another structure of this formula, one from the Materials Project in space group Ima2, lies 43 meV per atom below the crystal."]}, "run_times": {"this_property": ["HSE06 single point (9 atoms, 75 k-points): 18 s on 16 vCPUs (AMD EPYC).", "HSE06 DFPT permittivity and Born charges with their ground state (9 atoms, 75 k-points, further k-points of its own for the field's response): 93 s on 16 vCPUs (AMD EPYC).", "Together these used 30 vCPU-minutes."]}}